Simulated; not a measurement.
{"material": "amorphous Ta₀.₉Al₀.₁O₂.₄ on GaN", "family": "amorphous insulators on GaN and silicon carbide", "design": {"channel": "GaN", "host": "Ta", "guest": "Al", "share": 0.1, "nitrogen": 0}, "what": "one cell of amorphous Ta₀.₉Al₀.₁O₂.₄", "formula": "Al3Ta27O72", "method": "Quenched from the melt with the learned potential PET-MAD, which also gave the vibrations, and relaxed with its cell in r²SCAN (our DFT code). The gap with vibrations is from one snapshot, so its difference from the gap at rest is noisy. A gap is at Γ. It passes over one filled level for every 20 anions, and up to as many empty ones that are spread over fewer than ten atoms. The optical permittivity is from r²SCAN in VASP.", "check_against_measurements": {"summary": "Barriers for holes were compared with 18 photoemission values from three groups, mostly of simple oxides on GaN. A change of insulator within one group's values was 0.63 eV off, against 1.03 eV for predicting no change, but among the metal oxides alone it was hardly better than predicting no change. Barriers for electrons failed the same check (1.6 eV off, no better than no change), and oxynitrides, the interface's own dipole and the other properties are unchecked.", "properties": {"barrier for holes": {"bar": "missed, with an error in a change of 0.63 eV, where 0.5 was allowed and predicting no change gives 1.03", "least_change_taken_as_resolved": "0.65 eV"}}, "failed": {"barrier for electrons": "an error in a change of 1.63 eV, against a bar of 0.50 and 1.60 for predicting no change"}}, "known_limit": "Against 12 measured cases on GaN and SiC, ten of this method's conduction edges were within about 0.8 eV, as often high as low. MgO's was about 3 eV too low, and that of an oxide of Al and Ti 1.5 eV too high. So a change in the barrier for electrons between insulators was no better than predicting none.", "caveats": ["By our own rule, a cell is partly crystallised if its cations' strongest Bragg peak is over half a perfect crystal's. Glassy ones have 0.15 to 0.4 of it, and some lie between.", "The hybrid's gaps of these glasses can miss those of real films by about 2 eV either way. Silica's is 9.9 eV against a measured 8.9 (Afanas'ev and Stesmans, 2000), and MgO's barriers on GaN are 2.3 eV for holes and 0.1 for electrons, against a measured 1.2 and 2.8 (Supardan and colleagues, 2019)."], "quench_ps": 13.8, "partly_crystallised": false, "density_g_cm3": 6.465, "optical_permittivity_zz": 3.803, "gap_ev": {"r2scan": 4.219, "hse06": 5.291, "dielectric_dependent_pbe0": 6.179, "dielectric_dependent_pbe0_with_vibrations": 5.862}, "cations": {"Al": {"anions_around": 4.0, "median_bond_angstrom": 1.754}, "Ta": {"anions_around": 5.481, "median_bond_angstrom": 1.946}}, "largest_force_left_ev_angstrom": 0.036, "structure_from_learned_potential": {"lattice_angstrom": [[11.547, 0.0, 0.0], [0.0, 11.547, 0.0], [0.0, 0.0, 11.547]], "sites_fractional": [["Al", 0.1837, 0.0773, 0.2598], ["Ta", 0.0684, 0.1238, 0.9161], ["O", 0.2128, 0.8267, 0.9151], ["O", 0.2313, 0.2129, 0.2246], ["Ta", 0.9775, 0.9493, 0.4434], ["O", 0.9921, 0.197, 0.5208], ["O", 0.4577, 0.3297, 0.6099], ["Ta", 0.7071, 0.0823, 0.2671], ["O", 0.3313, 0.4674, 0.7472], ["O", 0.1514, 0.9849, 0.138], ["Al", 0.9525, 0.2133, 0.6672], ["O", 0.8292, 0.3504, 0.4349], ["O", 0.6256, 0.9519, 0.3412], ["O", 0.0153, 0.9785, 0.8553], ["Ta", 0.4907, 0.4689, 0.6828], ["Ta", 0.0738, 0.5569, 0.0281], ["O", 0.9624, 0.7669, 0.7208], ["O", 0.4004, 0.6552, 0.8988], ["O", 0.7307, 0.7635, 0.706], ["O", 0.644, 0.4786, 0.0331], ["Ta", 0.6065, 0.8899, 0.4885], ["O", 0.8225, 0.2047, 0.2254], ["O", 0.425, 0.0831, 0.5054], ["O", 0.4473, 0.8533, 0.5155], ["O", 0.0003, 0.6347, 0.175], ["O", 0.3909, 0.9489, 0.9058], ["O", 0.5517, 0.4822, 0.8393], ["O", 0.4674, 0.608, 0.1213], ["Ta", 0.6633, 0.836, 0.8306], ["O", 0.7148, 0.7712, 0.4873], ["Ta", 0.9213, 0.2205, 0.3756], ["Ta", 0.9743, 0.8186, 0.8783], ["O", 0.6183, 0.1125, 0.1303], ["Ta", 0.6814, 0.1253, 0.7211], ["Ta", 0.2754, 0.9253, 0.0385], ["O", 0.9901, 0.8504, 0.0498], ["O", 0.1359, 0.4549, 0.9014], ["O", 0.2031, 0.3482, 0.4154], ["O", 0.3719, 0.0387, 0.126], ["Ta", 0.2897, 0.962, 0.5146], ["Ta", 0.041, 0.6809, 0.3219], ["O", 0.6592, 0.2178, 0.5828], ["O", 0.6657, 0.2593, 0.8167], ["O", 0.0164, 0.6631, 0.9252], ["Ta", 0.5391, 0.5934, 0.9785], ["O", 0.0811, 0.2569, 0.0179], ["O", 0.7989, 0.4879, 0.8325], ["O", 0.9558, 0.098, 0.0522], ["O", 0.2999, 0.4893, 0.2459], ["O", 0.1118, 0.9839, 0.5207], ["Ta", 0.9444, 0.281, 0.1071], ["O", 0.8777, 0.9225, 0.5687], ["Ta", 0.8011, 0.4365, 0.5729], ["Ta", 0.7152, 0.3887, 0.9094], ["O", 0.2161, 0.6056, 0.0806], ["O", 0.5098, 0.8198, 0.7706], ["Ta", 0.3537, 0.7881, 0.8199], ["O", 0.6175, 0.1773, 0.3658], ["O", 0.6503, 0.9907, 0.5998], ["Ta", 0.3298, 0.6488, 0.2079], ["O", 0.0459, 0.544, 0.4081], ["O", 0.8162, 0.2976, 0.0039], ["O", 0.6494, 0.4551, 0.6202], ["O", 0.2803, 0.2361, 0.7734], ["O", 0.8873, 0.3505, 0.6701], ["O", 0.1914, 0.7093, 0.2906], ["O", 0.6691, 0.9963, 0.8356], ["Ta", 0.5159, 0.2127, 0.4972], ["O", 0.6233, 0.7271, 0.9563], ["Ta", 0.4672, 0.163, 0.091], ["O", 0.8202, 0.828, 0.9024], ["O", 0.8067, 0.9664, 0.1849], ["O", 0.257, 0.5639, 0.5098], ["O", 0.8411, 0.0664, 0.3972], ["O", 0.9957, 0.8602, 0.2919], ["O", 0.3015, 0.7321, 0.6841], ["O", 0.8418, 0.1221, 0.7138], ["O", 0.3328, 0.8039, 0.125], ["O", 0.0544, 0.2186, 0.7827], ["O", 0.0326, 0.0741, 0.3069], ["Ta", 0.199, 0.3802, 0.7707], ["Ta", 0.9646, 0.9612, 0.1563], ["Al", 0.1459, 0.463, 0.4921], ["O", 0.4445, 0.1826, 0.9362], ["O", 0.2958, 0.9957, 0.6852], ["O", 0.4391, 0.3112, 0.39], ["O", 0.9707, 0.4395, 0.0817], ["O", 0.8587, 0.5872, 0.5666], ["O", 0.0081, 0.3015, 0.2643], ["O", 0.4993, 0.1155, 0.725], ["Ta", 0.3098, 0.3354, 0.2951], ["Ta", 0.8573, 0.7556, 0.5932], ["O", 0.2196, 0.0754, 0.9307], ["O", 0.4756, 0.6057, 0.5988], ["Ta", 0.3654, 0.0954, 0.8032], ["O", 0.241, 0.8094, 0.4897], ["Ta", 0.3522, 0.6879, 0.514], ["O", 0.2697, 0.0136, 0.3638], ["O", 0.4051, 0.6776, 0.3544], ["O", 0.431, 0.2994, 0.1604], ["O", 0.9764, 0.7669, 0.4667], ["O", 0.1199, 0.4125, 0.6356]]}, "structure_after_r2scan": {"lattice_angstrom": [[11.984, 0.246, 0.211], [0.246, 11.546, -0.085], [0.211, -0.085, 11.367]], "sites_fractional": [["Al", 0.1773, 0.0804, 0.2665], ["Ta", 0.0666, 0.1091, 0.901], ["O", 0.2318, 0.8266, 0.9171], ["O", 0.2139, 0.2137, 0.2131], ["Ta", 0.987, 0.9669, 0.462], ["O", 0.97, 0.148, 0.5112], ["O", 0.4672, 0.3396, 0.5906], ["Ta", 0.7098, 0.0824, 0.2601], ["O", 0.3587, 0.4698, 0.7565], ["O", 0.16, 0.9751, 0.1511], ["Al", 0.9473, 0.1946, 0.6592], ["O", 0.8359, 0.3496, 0.4525], ["O", 0.6341, 0.9594, 0.3421], ["O", 0.9961, 0.9672, 0.8684], ["Ta", 0.5091, 0.4705, 0.6686], ["Ta", 0.0678, 0.5618, 0.0397], ["O", 0.9488, 0.7677, 0.7327], ["O", 0.4109, 0.6616, 0.8843], ["O", 0.7332, 0.7699, 0.719], ["O", 0.6602, 0.4974, 0.0177], ["Ta", 0.6058, 0.8983, 0.4924], ["O", 0.8132, 0.2143, 0.2198], ["O", 0.4556, 0.0561, 0.4966], ["O", 0.4578, 0.8423, 0.5088], ["O", 0.0013, 0.6362, 0.1901], ["O", 0.3924, 0.9539, 0.9029], ["O", 0.566, 0.491, 0.83], ["O", 0.452, 0.5825, 0.1053], ["Ta", 0.6542, 0.845, 0.8396], ["O", 0.7212, 0.7856, 0.4936], ["Ta", 0.9047, 0.2224, 0.3686], ["Ta", 0.9492, 0.8146, 0.8935], ["O", 0.618, 0.1069, 0.1233], ["Ta", 0.669, 0.1286, 0.7241], ["Ta", 0.282, 0.9221, 0.0445], ["O", 0.9998, 0.8477, 0.0587], ["O", 0.1525, 0.4649, 0.9159], ["O", 0.1835, 0.3493, 0.4176], ["O", 0.377, 0.0314, 0.1294], ["Ta", 0.3074, 0.9617, 0.5114], ["Ta", 0.0456, 0.6882, 0.3361], ["O", 0.6475, 0.2076, 0.5817], ["O", 0.6402, 0.2629, 0.8323], ["O", 0.9995, 0.6575, 0.9341], ["Ta", 0.5382, 0.5997, 0.97], ["O", 0.0401, 0.2641, 0.9608], ["O", 0.797, 0.4584, 0.7842], ["O", 0.978, 0.1036, 0.0691], ["O", 0.2929, 0.4807, 0.2467], ["O", 0.1209, 0.9702, 0.5269], ["Ta", 0.9364, 0.2816, 0.0933], ["O", 0.8774, 0.9355, 0.5812], ["Ta", 0.8208, 0.4439, 0.6037], ["Ta", 0.7122, 0.3894, 0.897], ["O", 0.2067, 0.6118, 0.0841], ["O", 0.5156, 0.8263, 0.7644], ["Ta", 0.3624, 0.7955, 0.8095], ["O", 0.6107, 0.1912, 0.3533], ["O", 0.6492, 0.9867, 0.615], ["Ta", 0.3216, 0.6383, 0.2004], ["O", 0.0552, 0.5553, 0.4252], ["O", 0.8085, 0.3056, 0.9971], ["O", 0.6619, 0.4464, 0.6124], ["O", 0.2707, 0.2412, 0.7825], ["O", 0.9358, 0.3446, 0.6505], ["O", 0.1901, 0.7095, 0.2944], ["O", 0.6567, 0.0059, 0.8462], ["Ta", 0.5147, 0.2034, 0.4877], ["O", 0.6049, 0.7417, 0.9657], ["Ta", 0.468, 0.1532, 0.0936], ["O", 0.8013, 0.8314, 0.9262], ["O", 0.8161, 0.9732, 0.1736], ["O", 0.268, 0.5637, 0.5042], ["O", 0.8238, 0.0757, 0.385], ["O", 0.9943, 0.8684, 0.3071], ["O", 0.3123, 0.7381, 0.6731], ["O", 0.8222, 0.1447, 0.7221], ["O", 0.3374, 0.7959, 0.1254], ["O", 0.0573, 0.1546, 0.7474], ["O", 0.0307, 0.0747, 0.3106], ["Ta", 0.2254, 0.4003, 0.7812], ["Ta", 0.9716, 0.9625, 0.1669], ["Al", 0.1542, 0.4733, 0.5025], ["O", 0.4314, 0.1805, 0.9413], ["O", 0.3054, 0.9982, 0.6803], ["O", 0.3981, 0.27, 0.3978], ["O", 0.9735, 0.4393, 0.0818], ["O", 0.8599, 0.595, 0.5766], ["O", 0.9947, 0.2937, 0.2527], ["O", 0.4891, 0.1268, 0.7238], ["Ta", 0.2903, 0.3251, 0.2951], ["Ta", 0.8566, 0.7683, 0.5978], ["O", 0.2135, 0.0691, 0.9316], ["O", 0.4857, 0.6023, 0.5812], ["Ta", 0.3618, 0.1004, 0.8076], ["O", 0.2621, 0.8152, 0.472], ["Ta", 0.3614, 0.6833, 0.5025], ["O", 0.2682, 0.0427, 0.3779], ["O", 0.406, 0.6665, 0.3394], ["O", 0.4239, 0.2856, 0.1714], ["O", 0.9829, 0.7729, 0.4837], ["O", 0.145, 0.4358, 0.6526]]}, "run_times": ["r²SCAN and HSE06 on the channel's crystal in our DFT code (4 atoms): 11 s on 16 vCPUs (Intel Xeon).", "melt, quench and vibrations of the glass with PET-MAD, 6 runs (102 atoms): 797 to 1,451 s each on 4 vCPUs (AMD EPYC, Intel Xeon).", "r²SCAN relaxation of the glass in our DFT code, 6 runs (102 atoms): 92 to 294 s each on 16 vCPUs (AMD EPYC).", "levels of the glass in our DFT code, once with HSE06 and twice with dielectric-dependent PBE0, 6 runs (102 atoms): 207 to 438 s each on 16 vCPUs (AMD EPYC, Intel Xeon).", "melt and quench of the insulator on the channel with PET-MAD, 10 runs (279 atoms): 1,148 to 1,778 s each on 16 vCPUs (AMD EPYC, Intel Xeon).", "r²SCAN relaxation of the stack in our DFT code, 10 runs (369 atoms): 401 to 1,709 s each on 16 vCPUs (AMD EPYC, Intel Xeon)."]}